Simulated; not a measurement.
{"formula": "VMnAs2", "space_group": "P-3m1", "property": "magnetic moments under pressure", "method": {"name": "r²SCAN, from cells of slightly less and more volume with the shape and atoms relaxed, at 0 K", "program": "dft", "known_error": "In our tests of r²SCAN on three strongly magnetic metals, the net moment's fall with pressure was within 12% of the measured one in two of them, but three times too small in YFe₂, and in 29 crystals whose d ln m/d ln V was 1 or more, another meta-GGA found no magnetic order in half, and typically differed by a factor of two in the rest."}, "notes": ["r²SCAN can give V, Cr or Mn moments that are too large, or that the real metal lacks, and may then make it far too soft. In one test, on ten metals in which a third or more of the atoms were of those elements and had at least 1 μB, three bulk moduli were 24 to 43% below the measured ones, and the rest within 18%.", "The remaining notes are on the crystal's structure and ground state.", "r²SCAN can give a metal moments that are too large, or that the real one lacks, and can choose the wrong order."], "caution": "The crystal's structure or ground state is in some doubt; see the notes after the results.", "structure": {"cell": {"a": 3.627, "c": 5.856}, "sites": [["V", "1a", 0, 0, 0], ["Mn", "1b", 0, 0, 0.5], ["As", "2d", "1/3", "2/3", 0.2517]], "relaxed_in": "r²SCAN", "starting_structure": "a calculated one from the Alexandria database"}, "values": {"log_moment_slope_with_log_volume": 1.07, "hydrostatic_bulk_modulus_GPa": 89.2}, "ground_state": {"method": "r²SCAN", "program": "dft", "energy_above_hull_meV_per_atom": 22, "magnetic_order": "ferrimagnetic"}, "notes_on_the_results": {"notes": ["With 2% less and more volume (steps of 0.02 in ln V), and the shape and atoms relaxed, in the same magnetic order, the pressure changes by +1.86 and −1.70 GPa, which is a bulk modulus of 89.2 GPa. Each 1% of volume changes a by 0.35% and c by 0.29%.", "The integral of the spin density's size, which is 1.48 μB per atom, changes by −2.16% when squeezed and by +2.12% when stretched, so d ln m/d ln V is 1.07. The net moment changes by −0.057 and +0.054 μB per formula unit.", "The remaining notes are on the crystal's structure and ground state.", "Another structure of this formula, one built by analogy with a form of TcMnAs₂, in space group Pnnm, lies 13 meV per atom below the crystal.", "In its magnetic order, a distortion shifts atoms by up to 0.01 Å, which is averaged out in the structure that is given."]}, "run_times": {"this_property": ["r²SCAN relaxation in a fixed cell, 5 runs (16 atoms, 432 k-points, spin-polarised): from 29 s (2 steps) to 43 s (3 steps) on 16 vCPUs (AMD EPYC), summing to 3.1 min."]}}